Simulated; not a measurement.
{"formula": "NiO2", "space_group": "P-3m1", "property": "point defect", "of": {"defect": "F on O's site"}, "method": {"name": "DD-RSH-CAM supercell at one k-point, with the atoms held where r²SCAN+rVV10 left them after a search in PBEsol, and corrected for its size", "program": "VASP 6.6.1, with our DFT code for the band gap and the permittivities, and pydefect 0.10.1 for the correction", "known_error": "Seventeen donors' levels were 0.19 eV from measured ones on average, but the six deeper than 0.1 eV were 0.4 off and the worst 1.7."}, "notes": ["Charges from +1 to −1 were calculated, in a supercell of 72 atoms whose images lie 9.6 Å apart. There, at one mean-value k-point, away from Γ, VASP relaxed seven defect structures with PBEsol, and then, with r²SCAN+rVV10, the best at each charge that the defect held. A relaxation stops, often at its first step in the second functional, once it is predicted to gain under 4 meV more in the first or 8 meV in the second, and that gain is counted. One that runs out of steps may have up to 50 meV left. The size correction (after Kumagai and Oba) uses a static permittivity of 4.5 to 17.9 by axis.", "VASP then ran DD-RSH-CAM on three of the defect's structures and on the perfect cell, with the atoms held. Those are the states that were stable in r²SCAN or might become so, and the hybrid hasn't tested any other charge. The valence-band top is the perfect cell's highest level, moved by r²SCAN's step from its k-point to the true top, and the gap of 2.9 eV is DD-RSH-CAM's by our DFT code. DD-RSH-CAM's share of exact exchange falls from 100% at short range to 10% at long range, which is the inverse of the crystal's electronic permittivity, and is half way between at 0.3 Å. Where a band edge is made of d levels whose shell isn't full, DD-RSH-CAM's gap can be far too wide: by 1 to 3 eV in the monoxides from MnO to NiO (Liu et al., 2020, J. Phys.: Condens. Matter 32, 015502). In our tests it is 0.7 eV too wide in TiO₂, whose shell is empty, and in LiCoO₂, whose cobalt has no moment, it is 6.5 eV where HSE06 gives 4.2.", "The remaining notes are on the crystal's structure and ground state.", "The gap in r²SCAN+rVV10 is typically 20 to 30% too narrow, by our tests."], "caution": "Some of these results are doubtful; see the notes after them.", "structure": {"cell": {"a": 2.772, "c": 4.335}, "sites": [["Ni", "1a", 0, 0, 0], ["O", "2d", "1/3", "2/3", 0.2168]], "relaxed_in": "r²SCAN+rVV10", "starting_structure": "a calculated one from the Materials Project"}, "values": {"host_band_gap_eV": 2.91, "stable_charges": null, "transition_levels": [{"charges": "0/-1", "above_valence_band_eV": null, "below_conduction_band_eV": null}]}, "ground_state": {"method": "r²SCAN+rVV10", "program": "our DFT code", "energy_above_hull_meV_per_atom": 19, "magnetic_order": "none"}, "notes_on_the_results": {"notes": ["As the Fermi level rises through the gap, the defect's charge seems to go from 0 to −1. (0/−1) isn't settled, and came out 2.23 eV above the valence-band top and 0.68 eV below the conduction-band bottom. No positive state was found to be stable in the gap.", "Counting from the valence-band top, the study from r²SCAN+rVV10's energies, in HSE06's gap of 2.5 eV, has (+1/0) at 1.47 eV; (0/−1) at 1.90 eV. That puts (+1/0) 1.01 eV and (0/−1) 0.58 eV below HSE06's conduction-band bottom.", "At a charge of 0, with one unpaired electron, it has 3 Ni at 1.97 Å, where O had 3 Ni at 1.86 Å. At a charge of −1, with two unpaired electrons, it has 3 Ni at 1.89 to 2.08 Å, where O had 3 Ni at 1.86 Å, and lies 0.3 Å off the site.", "At a charge of 0, DD-RSH-CAM leaves a force of 2.7 eV/Å, net of any in the perfect cell, on an atom, so that state might gain up to some tenths of an eV by relaxing.", "At a charge of 0 and −1 the host's own atoms have taken moments in the hybrid, which the runs without spin lack. That can make it far too stable, so these levels and energies can't be trusted.", "Each charge's spin was chosen in PBEsol, at a k-point that splits degenerate levels, so a higher one may be the true one. Only the nearest neighbours are listed, so longer bonds may be left out. The host's Ni may turn high-spin beside a defect, which wasn't sought, so lower states may have been missed."]}, "run_times": {"this_property": ["Our DFT code, r²SCAN DFPT permittivity and Born charges with their ground state (3 atoms, 847 k-points, further k-points of its own for the field's response): 15 s on 4 vCPUs (AMD EPYC).", "Our DFT code, RPA@r²SCAN dielectric matrix at one q-point with its ground state (3 atoms, 18 k-points, 259 empty bands, 150 eV screening cutoff): 2 s on 4 vCPUs (AMD EPYC).", "Our DFT code, DD-RSH-CAM single point (3 atoms, 600 k-points): 10 s on 16 vCPUs (AMD EPYC).", "Our DFT code, DD-RSH-CAM's screened stand-in single point with band energies (3 atoms, 600 k-points, bands at 5 k-points): 26 s on 16 vCPUs (AMD EPYC).", "Our DFT code, r²SCAN single point, 2 runs (3 atoms): 4 s (384 k-points) and 4 s (1,521 k-points) on 4 vCPUs (AMD EPYC).", "Our DFT code, r²SCAN single point with band energies, 3 runs (3 atoms): from 4 s (384 k-points, bands at 256 k-points) to 4 s (756 k-points, bands at 4 k-points) on 4 vCPUs (AMD EPYC), summing to 12 s.", "Our DFT code, HSE06 single point with band energies (3 atoms, 600 k-points, bands at 5 k-points): 29 s on 16 vCPUs (AMD EPYC).", "Our DFT code, r²SCAN DFPT Γ-point phonons, permittivity and Born charges with their ground state (3 atoms, 847 k-points, further k-points of its own for the field's response): 17 s on 4 vCPUs (AMD EPYC).", "pydefect, finite-size charge corrections, 9 runs: 2 to 3 s each on 4 vCPUs, summing to 19 s.", "Its runs, timed or not, include those on the perfect crystal, and the semilocal search for the defect's structures."]}}